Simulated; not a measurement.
{"series": "an adatom's exchange into the top layer, as the dopant changes (its sublattice: anion sites; crystal: AlAs; face: (110); cover: none)", "what_changes": "the dopant", "about": "These values are gathered from the members' own records, and the series may have further members that aren't given here. A pair of members is compared in the methods that have both. The methods disagree on it if two put it in opposite orders, each by more than any stated margin, and it's otherwise too close to tell if one is within that margin. Signs are counted likewise. A percentage is null where the mean size is within the margin. Agreement between methods doesn't show that they're right.", "quantities": [{"quantity": "the barrier from the lowest earlier minimum on the surface to the saddle, in eV"}, {"quantity": "the largest rise on the whole way from the reactants to the products, any desorption included, in eV"}, {"quantity": "the reaction energy, in eV", "methods_and_checks": ["Plane-wave PAW DFT on slabs in the DFT code, with no zero-point terms. A learned potential proposed the structures, r²SCAN+rVV10 converged them, and any other method is a single point on those. This sort of step hasn't been checked against measurements. Where 17 of our saddles' energies from the gas were set against experiments, mostly for small molecules on silicon and metals, r²SCAN+rVV10 was off by 0.38 eV on average (70% of their mean size), and too low in 16. On the same structures the error was 0.30 eV (55%) in rev-vdW-DF2, 0.28 eV (51%) in RPBE. RPBE has no dispersion term, so can put a state that dispersion binds, as it does a large adsorbed molecule, far too high. The methods' agreement is therefore also counted without it."], "members": [{"member": "Bi", "note": "Its own record lists a doubt. ", "r²SCAN+rVV10": 0.97, "HSE06-D3(BJ)": 0.94, "rev-vdW-DF2": 0.89, "RPBE": 0.88}, {"member": "N", "note": "Its own record says why its value may be off, so it's left out here."}, {"member": "P", "r²SCAN+rVV10": -0.21, "HSE06-D3(BJ)": -0.22, "rev-vdW-DF2": -0.24, "RPBE": -0.27}, {"member": "Sb", "note": "Its own record lists a doubt. ", "r²SCAN+rVV10": 0.53, "HSE06-D3(BJ)": 0.52, "rev-vdW-DF2": 0.52, "RPBE": 0.5}, {"member": "Te", "r²SCAN+rVV10": 0.03, "HSE06-D3(BJ)": 0.0, "rev-vdW-DF2": 0.03, "RPBE": 0.02, "ωB97M-V": 0.01}], "agreement": {"margin": 0.03, "all methods but RPBE": {"on_each_member's_sign": {"agree": 3, "disagree": 0, "too_close_to_tell": 1}, "on_each_pair's_order": {"agree": 6, "disagree": 0}}, "all methods": {"on_each_member's_sign": {"agree": 3, "disagree": 0, "too_close_to_tell": 1}, "on_each_pair's_order": {"agree": 6, "disagree": 0}}, "HSE06-D3(BJ) against r²SCAN+rVV10": {"on_each_member's_sign": {"agree": 3, "disagree": 0, "too_close_to_tell": 1}, "on_each_pair's_order": {"agree": 6, "disagree": 0}, "mean_difference": -0.02, "mean_absolute_difference_as_percent_of_the_mean_size": 4.6, "mean_absolute_difference_in_changes_between_members_as_percent_of_their_mean_size": 2.0}, "rev-vdW-DF2 against r²SCAN+rVV10": {"on_each_member's_sign": {"agree": 3, "disagree": 0, "too_close_to_tell": 1}, "on_each_pair's_order": {"agree": 6, "disagree": 0}, "mean_difference": -0.03, "mean_absolute_difference_as_percent_of_the_mean_size": 6.9, "mean_absolute_difference_in_changes_between_members_as_percent_of_their_mean_size": 6.4}, "RPBE against r²SCAN+rVV10": {"on_each_member's_sign": {"agree": 3, "disagree": 0, "too_close_to_tell": 1}, "on_each_pair's_order": {"agree": 6, "disagree": 0}, "mean_difference": -0.0475, "mean_absolute_difference_as_percent_of_the_mean_size": 10.9, "mean_absolute_difference_in_changes_between_members_as_percent_of_their_mean_size": 6.7}}}]}